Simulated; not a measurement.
{"formula": "ScGa7", "space_group": "Fm-3m", "property": "relaxed structure and formation energy", "method": {"name": "r²SCAN", "program": "dft", "known_error": "On alloys and other crystals with few anions or none in our tests, it missed measured formation enthalpies by 0.05 eV per atom and volumes by 1.5% on average. Its competing phases and elements may have used any of our builds. Put on one zero, their energies agreed within 0.13 meV per atom in nine of ten, but about one magnetic run in fifty ended in another state."}, "notes": ["A learned potential took the relaxation's first steps, and DFT finished it. No distortion of lower symmetry was looked for, except any that an order of spins or orbitals brings, so the crystal may be unstable against one.", "The hull is built from a list of measured and predicted phases of these elements, in the same method. Most of those were relaxed by a learned potential and then loosely by DFT, which in a few left the potential's cell as it was.", "In our tests the cohesive energies of 22 transition metals missed by 0.4 eV per atom on average, and a compound carries its elements' errors in proportion.", "The states at the Fermi level are averaged over about 0.1 eV.", "A label such as Ga1 counts that element's sites, in the structure's order.", "The formation energy is relative to hcp Sc (ferromagnetic in r²SCAN, unlike the real metal; the moments lower that metal by about 40 meV per Sc atom) and α-Ga.", "Our list of phases has no other structure of this formula, so none was compared."], "structure": {"cell": {"a": 8.252}, "sites": [["Sc", "4a", 0, 0, 0], ["Ga", "4b", 0.5, 0.5, 0.5], ["Ga", "24d", 0, 0.25, 0.25]], "relaxed_in": "r²SCAN", "before_relaxation": {"source": "a calculated one from the Alexandria database", "space_group": "Fm-3m", "cell": {"a": 8.351}, "sites": [["Sc", "4a", 0, 0, 0], ["Ga", "4b", 0.5, 0.5, 0.5], ["Ga", "24d", 0, 0.25, 0.25]]}}, "values": {"formation_energy_eV_per_atom": -0.136, "energy_above_hull_meV_per_atom": 120, "cohesive_energy_eV_per_atom": 3.12, "band_gap_eV": 0.0, "states_at_fermi_level_per_eV_per_atom": 0.53, "unenhanced_sommerfeld_coefficient_mJ_per_K2_per_mol_of_atoms": 1.26, "density_g_per_cm3": 6.3, "volume_Å3_per_atom": 17.56, "magnetic_order": "none", "dimensions_of_bonding": 3, "is_polar": false, "nearest_neighbours_Å": {"Ga–Ga": 2.92, "Sc–Ga": 2.92}, "neighbours": {"Sc": "12 Ga at 2.92 Å [cuboctahedron]", "Ga1": "12 Ga at 2.92 Å [cuboctahedron]", "Ga2": "2 Sc at 2.92 Å and 10 Ga at 2.92 Å [cuboctahedron]"}, "lowest_mixture_of_other_formulas": [{"formula": "ScGa3", "space_group": "Pm-3m", "share_of_atoms": 0.5, "formation_energy_eV_per_atom": -0.513, "structure_is_from": "the Materials Project"}, {"formula": "Ga", "share_of_atoms": 0.5}], "energy_above_that_mixture_meV_per_atom": 120}, "notes_on_the_results": {"notes": ["The relaxed crystal is itself among the listed phases, one from Alexandria.", "No lower state came from starting with parallel or opposed spins."]}, "run_times": {"relaxation_and_ground_state": ["The learned potential PET-MAD, first guess at the structure, which DFT may not use (8 atoms): 11 s on 4 vCPUs (Intel Xeon).", "r²SCAN single point, 6 runs: from 3 s (8 atoms, 6×6×6 k-mesh, light settings) to 16 s (16 atoms, 108 k-points, spin-polarised, light settings) on 4 vCPUs (AMD EPYC), summing to 53 s.", "r²SCAN relaxation (8 atoms, 7×7×7 k-mesh, 5 steps): 9 s on 4 vCPUs (AMD EPYC).", "r²SCAN relaxation (8 atoms, 9×9×9 k-mesh, 4 steps): 7 s on 16 vCPUs (AMD EPYC).", "r²SCAN single point with band energies (8 atoms, 7×7×7 k-mesh, bands at 68 k-points): 9 s on 4 vCPUs (AMD EPYC).", "Together these used 7.3 vCPU-minutes."]}}